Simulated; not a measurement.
{"formula": "Cu2ZnSiS4", "space_group": "Pmn2_1", "property": "point defect", "of": {"defect": "Si vacancy"}, "method": {"name": "HSE06 supercell at one k-point, with the atoms held where r²SCAN left them after a search in PBEsol, and corrected for its size", "program": "VASP 6.6.1, with our DFT code for the band gap and the permittivities, and pydefect 0.10.1 for the correction", "known_error": "This sort of defect wasn't checked systematically, but donors' levels deeper than 0.1 eV were 0.3 eV from measured ones on average, and anion vacancies' 0.5 eV."}, "notes": ["Charges from +2 to −4 were calculated, in a supercell of 64 atoms whose images lie 11.5 Å apart. There, at one mean-value k-point, away from Γ, VASP relaxed 52 defect structures with PBEsol, and then, with r²SCAN, the best at each charge that the defect held. A relaxation stops, often at its first step in the second functional, once it is predicted to gain under 4 meV more in the first or 8 meV in the second, and that gain is counted. One that runs out of steps may have up to 50 meV left. The size correction (after Kumagai and Oba) uses a static permittivity of 8.2 to 9.2 by axis.", "At a charge of −2 or above, the vacancy's holes can bond the anions around it in many ways. So further starting structures brought those anions together, or moved one towards the empty site. The most promising new structures, if any, were also relaxed in r²SCAN, and count where it finds them clearly lower. A still lower one isn't ruled out.", "Each charge's spin was chosen at a k-point that splits degenerate levels, and in PBEsol unless another came close there, so a higher one may be the true one.", "The remaining notes are on the crystal's structure and ground state.", "r²SCAN puts Cu's and Ag's filled d levels too high, so such a compound's gap is typically 0.6 to 1.1 eV too narrow, and can close."], "caution": "Some of these results are doubtful; see the notes after them.", "structure": {"cell": {"a": 7.311, "b": 6.41, "c": 6.116}, "sites": [["Cu", "4b", 0.248, 0.1717, 0], ["Zn", "2a", 0, 0.3483, 0.4908], ["Si", "2a", 0, 0.6702, 0.9897], ["S", "2a", 0, 0.3553, 0.8738], ["S", "2a", 0, 0.6804, 0.3405], ["S", "4b", 0.2371, 0.8341, 0.8712]], "relaxed_in": "r²SCAN", "starting_structure": "a measured one from the Crystallography Open Database"}, "values": {"host_band_gap_eV": 2.67, "stable_charges": [2, 0, -1, -2, -3, -4], "further_charges_may_be_stable": true, "transition_levels": [{"charges": "+2/0", "above_valence_band_eV": 0.58, "below_conduction_band_eV": 2.09}, {"charges": "0/-1", "above_valence_band_eV": 0.66, "below_conduction_band_eV": 2.01}, {"charges": "-1/-2", "above_valence_band_eV": 1.08, "below_conduction_band_eV": 1.59}, {"charges": "-2/-3", "above_valence_band_eV": 1.77, "below_conduction_band_eV": 0.89}, {"charges": "-3/-4", "above_valence_band_eV": 2.26, "below_conduction_band_eV": 0.41}]}, "ground_state": {"method": "r²SCAN", "program": "our DFT code", "energy_above_hull_meV_per_atom": 0, "magnetic_order": "none"}, "notes_on_the_results": {"notes": ["VASP then ran HSE06 on seven of the defect's structures and on the perfect cell, with the atoms held. Those are the states that were stable in r²SCAN or might become so, and the hybrid hasn't tested any other charge. The valence-band top is the perfect cell's highest level, moved by r²SCAN's step from its k-point to the true top, and the gap of 2.7 eV is HSE06's by our DFT code.", "As the Fermi level rises through the gap, the defect's charge goes from +2 to 0, then −1, then −2, then −3, then −4. (+2/0) lies 0.58 eV above the valence-band top and 2.09 eV below the conduction-band bottom. It takes more than one electron at once (negative U), and there the charge +1 lies 0.58 eV higher. (0/−1) lies 0.66 eV above the valence-band top and 2.01 eV below the conduction-band bottom. (−1/−2) lies 1.08 eV above the valence-band top and 1.59 eV below the conduction-band bottom. (−2/−3) lies 1.77 eV above the valence-band top and 0.89 eV below the conduction-band bottom. (−3/−4) lies 2.26 eV above the valence-band top and 0.41 eV below the conduction-band bottom.", "Counting from the valence-band top, the study from r²SCAN's energies, in the same gap, has (+2/−1) at 0.34 eV; (−1/−2) at 1.39 eV; (−2/−3) at 1.98 eV; (−3/−4) at 2.53 eV. Not all of that study's levels are settled.", "At a charge of −4, its 4 nearest S (at first 2.15 Å away) move by under 0.05 Å on average. At a charge of −3, with one unpaired electron and 41% of the atoms' spin on two S, its 4 nearest S (at first 2.15 Å away) move by under 0.05 Å on average. At a charge of −2, with two unpaired electrons and 47% of the atoms' spin on three S, its 4 nearest S (at first 2.15 Å away) move by under 0.05 Å on average. At a charge of −1, with one unpaired electron and 59% of the atoms' spin on four S and two Cu, its 4 nearest S (at first 2.15 Å away) move about 0.05 Å inwards. At a charge of 0, with four unpaired electrons, its 4 nearest S (at first 2.15 Å away) move by up to 0.1 Å outwards and 0.1 Å inwards.", "The study in r²SCAN has these doubts, which the hybrid hasn't tested. With the Fermi level at the conduction-band bottom, Zn on Si's site and a distant vacancy of Zn together cost 3.9 eV less, so there this vacancy may turn into such a pair.", "HSE06 often makes so wide a gap too narrow, by a few tenths of an eV or, in the widest, by over 2 eV, so levels may lie further from one edge or both than is given, and one just inside the true gap may be missed.", "Another form of this crystal is 2 meV per atom lower, so this one may be unstable to a distortion that this supercell can't hold."]}, "run_times": {"this_property": ["Our DFT code, r²SCAN single point (16 atoms, 36 k-points): 14 s on 4 vCPUs (AMD EPYC).", "Our DFT code, HSE06 single point with band energies (16 atoms, 36 k-points, bands at 1 k-point): 91 s on 16 vCPUs (AMD EPYC).", "Our DFT code, r²SCAN single point with band energies (16 atoms, 64 k-points, bands at 4 k-points): 20 s on 4 vCPUs (AMD EPYC).", "Our DFT code, r²SCAN DFPT Γ-point phonons, permittivity and Born charges with their ground state (16 atoms, 54 k-points, further k-points of its own for the field's response): 68 s on 16 vCPUs (AMD EPYC).", "pydefect, finite-size charge corrections, 62 runs: 1 to 3 s each on 4 vCPUs, summing to 2.1 min.", "Its runs, timed or not, include those on the perfect crystal, and the semilocal search for the defect's structures."]}}